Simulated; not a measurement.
{"formula": "C22H30N12NiO8", "space_group": "P-1", "property": "refractive index and optical absorption", "method": {"name": "r²SCAN+rVV10 by independent particles, moved to HSE06's gap, without excitons, local fields, phonons or spin–orbit coupling", "program": "dft", "known_error": "We have no test on magnets, and in our tests on 54 other crystals with direct gaps over 1.2 eV, it missed the refractive index measured below the gap by 3% on average."}, "notes": ["In a magnet one shift for all transitions is crude, and those within an ion's own shell, which colour many such crystals, are missing.", "The onsets share the error of HSE06's gap. In our tests on 44 magnetic insulators of 3d metals, HSE06 missed the measured gap, mostly an edge of absorption, by 0.7 eV on average, and was usually too wide.", "Coordinates of k are in the reciprocal axes of the conventional cell.", "The remaining notes are on the crystal's structure and ground state.", "Without a U, the gap in r²SCAN+rVV10 of a compound with moments on an open d shell can be several times too narrow.", "r²SCAN+rVV10 can choose the wrong magnetic order, or give one to a crystal that really has none."], "caution": "Some of these results are doubtful; see the notes after them.", "structure": {"cell": {"a": 8.365, "b": 8.449, "c": 11.211, "alpha": 83.13, "beta": 69.85, "gamma": 60.99}, "sites": [["Ni", "1a", 0, 0, 0], ["C", "2i", 0.1635, 0.6013, 0.9684], ["C", "2i", 0.1766, 0.7476, 0.4698], ["C", "2i", 0.1687, 0.3406, 0.6472], ["C", "2i", 0.233, 0.6806, 0.1266], ["C", "2i", 0.2518, 0.4198, 0.9933], ["C", "2i", 0.2833, 0.8282, 0.6216], ["C", "2i", 0.3286, 0.5015, 0.1551], ["C", "2i", 0.3356, 0.3686, 0.0884], ["C", "2i", 0.3931, 0.1974, 0.4337], ["C", "2i", 0.4179, 0.8508, 0.6529], ["C", "2i", 0.5055, 0.7012, 0.4175], ["O", "2i", 0.2086, 0.0571, 0.0151], ["O", "2i", 0.268, 0.1751, 0.4152], ["O", "2i", 0.3832, 0.961, 0.1923], ["O", "2i", 0.4512, 0.3643, 0.6886], ["N", "2i", 0.1199, 0.8837, 0.7205], ["N", "2i", 0.1515, 0.7301, 0.0351], ["N", "2i", 0.1585, 0.9374, 0.8113], ["N", "2i", 0.3244, 0.7566, 0.5051], ["N", "2i", 0.3334, 0.9204, 0.7744], ["N", "2i", 0.3591, 0.2779, 0.549], ["H", "2i", 0.0512, 0.7799, 0.5547], ["H", "2i", 0.0795, 0.3162, 0.6088], ["H", "2i", 0.0983, 0.6472, 0.8941], ["H", "2i", 0.1044, 0.4846, 0.6715], ["H", "2i", 0.1354, 0.8453, 0.3985], ["H", "2i", 0.1825, 0.2657, 0.7325], ["H", "2i", 0.2193, 0.7897, 0.178], ["H", "2i", 0.2323, 0.6118, 0.4307], ["H", "2i", 0.2653, 0.0184, 0.084], ["H", "2i", 0.2534, 0.3208, 0.9396], ["H", "2i", 0.3134, 0.0097, 0.934], ["H", "2i", 0.3379, 0.0404, 0.2665], ["H", "2i", 0.3979, 0.468, 0.2269], ["H", "2i", 0.4058, 0.2278, 0.11], ["H", "2i", 0.4491, 0.8385, 0.2182]], "relaxed_in": "r²SCAN+rVV10", "starting_structure": "a measured one from the Crystallography Open Database"}, "values": {"refractive_index_at_long_wavelengths": 1.7, "electronic_permittivity": 2.9, "refractive_index_at_589_nm": 1.73, "refractive_index_at_589_nm_by_polarisation": {"at 33° from b": 1.62, "nearly perpendicular to the bc plane": 1.74, "at 24° from c": 1.83}, "birefringence_at_long_wavelengths": 0.203, "birefringence_at_589_nm": 0.216, "abbe_number": 32, "onset_of_direct_absorption_at_1_per_μm_eV": 4.74, "onset_above_band_gap_eV": 0.61, "onset_of_direct_absorption_at_10_per_μm_eV": 4.79, "direct_absorption_at_589_nm_per_μm": 0, "efficiency_of_an_ideal_solar_cell_0.5_μm_thick_by_direct_absorption_percent": 0.0}, "ground_state": {"method": "r²SCAN+rVV10", "program": "dft", "energy_above_hull_meV_per_atom": 186, "magnetic_order": "ferromagnetic", "kind_of_order_is_decided_in_this_method": false}, "notes_on_the_results": {"notes": ["Every transition is moved up by 1.56 eV, which makes the least direct gap 4.15 eV, as in HSE06. That is also its band gap, to within 0.02 eV.", "The transition across r²SCAN+rVV10's least direct gap, at the zone-boundary point k = (0, 0.5, −0.5), is weak: its Kane energy 2|p|²/m is 0.02 eV, as a mean over polarisations. The first transition at that point whose mean Kane energy is 1 eV or more lies 1.01 eV higher.", "Direct absorption that is under 1 per μm, but can still matter in a thick piece, begins at the least direct gap of 4.15 eV.", "Some polarisation reaches 1 per μm at 4.18 eV, but from 4.48 to 4.72 eV none does, and only at 5.20 eV do they all. The first polarisation lies at 51° from b and the last at 16° from c, 68° apart. In between, the strongest absorption falls back to 0.02 per μm, at 4.58 eV.", "Up to 11 eV, the mean ε₂, smoothed by 0.1 eV, has peaks of 1.5 at 5.4 eV, 4.0 at 6.6 eV, 3.6 at 7.1 eV and 2.2 at 7.9 eV.", "A weaker band lies below the main absorption, and the onset at 1 per μm may be either's.", "The remaining notes are on the crystal's structure and ground state.", "The magnetic order is undecided, since the lowest states are too close to rank with confidence. The spins lie 8.4 Å or more apart and hardly couple, so they would be paramagnetic at all but the lowest temperatures."]}, "run_times": {"this_property": ["HSE06 single point with band energies (73 atoms, 12 k-points, bands at 6 k-points, spin-polarised): 2.4 min on 32 vCPUs (Intel Xeon).", "r²SCAN+rVV10 single point with independent-particle optics (73 atoms, 80 k-points, 293 bands, k·p interpolation between the k-points, spin-polarised): 4.9 min on 16 vCPUs (Intel Xeon).", "r²SCAN+rVV10 single point with independent-particle optics, with its SCF unconverged (73 atoms, 80 k-points, 1 k-point for the optics, 104 empty bands, spin-polarised): 16 min on 16 vCPUs (Intel Xeon).", "r²SCAN+rVV10 single point with independent-particle optics (73 atoms, 80 k-points, 1 k-point for the optics, 104 empty bands, spin-polarised): 12 min on 16 vCPUs (Intel Xeon).", "Together these used 10 vCPU-hours."]}}